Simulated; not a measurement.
{"formula": "Lu2CCl2", "space_group": "R-3m", "property": "electronic permittivity and Born charges", "method": {"name": "HSE06 perturbation theory, with the ions held, on the structure from r²SCAN+rVV10", "program": "dft", "known_error": "In our tests of HSE06 on 19 crystals without moments, the electronic permittivity was typically 2% from the measured one, and at worst 35% too low."}, "notes": ["The indices and the reflectance, at normal incidence, hold well below the gap and above the vibrations, and the polarisability is by Clausius and Mossotti's relation. A single permittivity is a mean over directions, and the single index and the reflectance follow from the mean electronic permittivity. The principal indices are listed lowest first, and the birefringence is their spread.", "Tensors have x along a and y in the plane of a and b, and a Born tensor is that of the atom at its site's listed position, with a row for each direction of the field.", "The structure's stability wasn't tested in HSE06.", "The remaining notes are on the crystal's structure and ground state.", "The gap in r²SCAN+rVV10 is typically 20 to 30% too narrow, by our tests."], "caution": "Some of these results are doubtful; see the notes after them.", "structure": {"cell": {"a": 3.577, "c": 27.098}, "sites": [["Lu", "6c", 0, 0, 0.3809], ["C", "3a", 0, 0, 0], ["Cl", "6c", 0, 0, 0.2223]], "relaxed_in": "r²SCAN+rVV10", "starting_structure": "a calculated one from the Materials Project"}, "values": {"electronic_permittivity": 5.79, "refractive_index": 2.41, "principal_refractive_indices": [1.975, 2.595, 2.595], "birefringence": 0.619, "reflectance_below_the_gap": 0.17, "electronic_polarisability_Å3_per_formula_unit": 14.7, "electronic_permittivity_tensor": [[6.73, 0, 0], [0, 6.73, 0], [0, 0, 3.9]], "born_charges_e": [{"site": "Lu", "mean": 3.39, "tensor": [[4.1, 0, 0], [0, 4.1, 0], [0, 0, 1.96]]}, {"site": "C", "mean": -4.08, "tensor": [[-5.22, 0, 0], [0, -5.22, 0], [0, 0, -1.8]]}, {"site": "Cl", "mean": -1.35, "tensor": [[-1.49, 0, 0], [0, -1.49, 0], [0, 0, -1.06]]}]}, "ground_state": {"method": "r²SCAN+rVV10", "program": "dft", "energy_above_hull_meV_per_atom": 0, "magnetic_order": "none"}, "notes_on_the_results": {"notes": ["Those differ slightly, which adds to the error of any difference between the runs, and can by itself fail a check.", "The field's first k-mesh was too coarse, so HSE06's response is from a finer one.", "Where the gap without exact exchange is narrow or closed, as it is here, HSE06's electronic permittivity can be far off."]}, "run_times": {"this_property": ["HSE06 single point (5 atoms, 100 k-points): 10 s on 16 vCPUs (AMD EPYC).", "HSE06 DFPT permittivity and Born charges with their ground state (5 atoms, 100 k-points): 11 min on 16 vCPUs (AMD EPYC).", "r²SCAN DFPT permittivity and Born charges with their ground state (5 atoms, 100 k-points): 93 s on 4 vCPUs (AMD EPYC).", "r²SCAN DFPT permittivity and Born charges with their ground state (5 atoms, 338 k-points, further k-points of its own for the field's response): 34 s on 16 vCPUs (AMD EPYC).", "HSE06 DFPT permittivity and Born charges with their ground state (5 atoms, 432 k-points, further k-points of its own for the field's response): 2.0 min on 32 vCPUs (AMD EPYC).", "Together these used 4.2 vCPU-hours."]}}